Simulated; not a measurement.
{"formula": "Ca3V2Si4O14", "space_group": "C2/c", "property": "effective masses", "method": {"name": "r²SCAN+U without spin–orbit coupling or phonons, as the bare bands' conductivity masses, averaged over each edge's carriers at 300 K", "program": "The DFT code and BoltzTraP2 26.3.1"}, "notes": ["A carrier's mass is the harmonic mean over directions.", "The distance to the next band is the least at one k-point, among the states within 0.1 eV of the edge.", "A density-of-states mass is that of one band with both spins which would hold as many carriers.", "The moments are held in their order, which a real crystal may have lost at 300 K. Another order, even of nearly the same energy, can halve or double a heavy mass.", "Values are capped at 50 mₑ. A heavier mass is only rough, and the interpolation's noise can make it far too light.", "These masses can depend strongly on the U, and with the same U two codes differed by a quarter in one of our tests. Real carriers in such a crystal may hop as small polarons, which are left out.", "Coordinates of k are in the reciprocal axes of the conventional cell.", "The remaining notes are on the crystal's structure and ground state.", "In our tests on oxides, the gap in r²SCAN with a U missed measured ones by 0.5 eV on average, and was about as often too wide as too narrow.", "r²SCAN+U can choose the wrong magnetic order, or give one to a crystal that really has none."], "caution": "Some of these results are doubtful; see the notes after them.", "structure": {"cell": {"a": 17.017, "b": 7.638, "c": 10.045, "beta": 124.01}, "sites": [["Ca", "4e", 0, 0.3463, 0.25], ["Ca", "8f", 0.2016, 0.0323, 0.4641], ["V", "4a", 0, 0, 0], ["V", "4e", 0, 0.8009, 0.25], ["Si", "8f", 0.1265, 0.3398, 0.6476], ["Si", "8f", 0.1746, 0.2915, 0.1516], ["O", "8f", 0.0547, 0.4056, 0.6913], ["O", "8f", 0.0724, 0.0291, 0.7266], ["O", "8f", 0.0846, 0.2014, 0.5003], ["O", "8f", 0.098, 0.1695, 0.0047], ["O", "8f", 0.1652, 0.4958, 0.0889], ["O", "8f", 0.1815, 0.2888, 0.3168], ["O", "8f", 0.2235, 0.2734, 0.8192]], "relaxed_in": "r²SCAN+U (U = 1 eV on V)", "starting_structure": "a calculated one from the Materials Project"}, "values": {"electron_mass_mₑ": 13, "electron_masses_by_direction_mₑ": {"along c": 4.3, "normal to the bc plane": "over 50", "along b": "over 50"}, "electron_density_of_states_mass_mₑ": 7.9, "effective_density_of_conduction_states_at_300_K_per_cm3": 5.6e+20, "conduction_bottom_at": "Γ", "distance_to_the_next_conduction_band_of_its_spin_eV": 0.0, "distance_to_the_conduction_bottom_of_the_other_spin_eV": 0.16, "hole_mass_mₑ": "over 50", "hole_masses_by_direction_mₑ": {"at 2° from the normal to the ab plane": 46, "along b": "over 50", "at 2° from a": "over 50"}, "hole_density_of_states_mass_mₑ": 19, "effective_density_of_valence_states_at_300_K_per_cm3": 2.1e+21, "valence_top_at": "zone-boundary point k = (0.5, 0.5, 0)", "distance_to_the_next_valence_band_of_its_spin_eV": 0.0, "distance_to_the_valence_top_of_the_other_spin_eV": 0.03}, "ground_state": {"method": "r²SCAN+U", "program": "dft", "energy_above_hull_meV_per_atom": 44, "magnetic_order": "ferrimagnetic"}, "notes_on_the_results": {"notes": ["Electrons, whose edge lies at Γ: 4.34 mₑ along c, 230 normal to the bc plane and 310 along b, with a harmonic mean of 12.6. Their density-of-states mass, that of one band with both spins which would hold as many carriers as all their valleys do, is 7.93 mₑ. At the edge's own wavevector, the next band of its spin lies 0.17 eV higher. Among the states within 0.1 eV of the edge, that vertical distance falls to zero. The other spin's edge lies about 0.16 eV higher.", "Holes, whose edge lies at the zone-boundary point k = (0.5, 0.5, 0): 46.4 mₑ at 2° from the normal to the ab plane, 150 along b and 180 at 2° from a, with a harmonic mean of 90. Their density-of-states mass, that of one band with both spins which would hold as many carriers as all their valleys do, is 19.0 mₑ. At the edge's own wavevector, the next band of its spin lies 0.04 eV lower. Among the states within 0.1 eV of the edge, that vertical distance falls to zero. The other spin's edge lies about 0.03 eV lower.", "The gap of these bands, 1.59 eV, is well under HSE06's, 3.15, but HSE06 can overstate the gaps of such compounds, so either may be the nearer.", "The remaining notes are on the crystal's structure and ground state.", "Its opposed V moments are equal, as in an antiferromagnet, and it counts as ferrimagnetic only because no symmetry relates their sites.", "Against the structure on which the magnetic orders were first compared, the lowest one's relaxation shifts atoms by up to 0.05 Å."], "on_the_method": {"known_error": "We have no test on magnets or on bands as narrow as its electrons' and holes', whose masses depend strongly on the functional and the U, and whose real carriers often hop as small polarons."}}, "run_times": {"this_property": ["r²SCAN+U single point with band energies, 5 runs (46 atoms, 128 k-points, spin-polarised): from 76 s (bands at 32 k-points) to 3.3 min (bands at 320 k-points) on 16 vCPUs (AMD EPYC), summing to 13 min.", "BoltzTraP2, band interpolation and Boltzmann transport (46 atoms, 10 bands, 362 irreducible k-points): 4 s on 4 vCPUs (AMD EPYC).", "Together these used 3.4 vCPU-hours."]}}